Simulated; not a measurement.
{"formula": "MnNi2AgN", "space_group": "P4/mmm", "property": "Bader charges", "method": {"name": "r²SCAN, with Bader's analysis of the density", "program": "our DFT code", "known_error": "In our tests on over 100 crystals, our DFT code's and VASP's mean charges of an element differed by 0.01 e in the median, and by about 0.3 e at most, in perchlorates, where our DFT code's match a calculation with all the electrons."}, "notes": ["A Bader charge is not an oxidation state: in a salt it's usually smaller, and in an alloy it also counts how the atoms share the space.", "Our own script averages the atoms' charges, and gives any maximum of the density on a bond between two like atoms of a non-metal or metalloid to those atoms.", "Electrons between the atoms, as in an electride, count as an atom's unless the density has a maximum there.", "The remaining notes are on the crystal's structure and ground state.", "r²SCAN can give a metal moments that are too large, or that the real one lacks, and can choose the wrong order."], "values": {"mean_charges_e": {"Mn": 1.07, "Ni": 0.33, "Ag": -0.35, "N": -1.39}, "mean_basin_volumes_Å3": {"Mn": 10.0, "Ni": 11.0, "Ag": 17.2, "N": 8.6}}, "structure": {"cell": {"a": 3.849, "c": 3.894}, "sites": [["Mn", "1a", 0, 0, 0], ["Ni", "2e", 0, 0.5, 0.5], ["Ag", "1c", 0.5, 0.5, 0], ["N", "1b", 0, 0, 0.5]], "relaxed_in": "r²SCAN", "starting_structure": "a calculated one from the Alexandria database"}, "ground_state": {"method": "r²SCAN", "program": "our DFT code", "energy_above_hull_meV_per_atom": 74, "magnetic_order": "antiferromagnetic"}, "run_times": {"this_property": ["Our DFT code, r²SCAN single point with Bader charges (10 atoms, 784 k-points, spin-polarised): 54 s on 4 vCPUs (AMD EPYC)."]}}